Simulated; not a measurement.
{"formula": "RbMgVI6", "space_group": "C2", "property": "electric field gradients and quadrupole couplings", "method": {"name": "r²SCAN+U+rVV10 (U = 1 eV on V)", "program": "dft", "known_error": "In our tests on 74 crystals, none a known magnet or with a U, 83 quadrupole couplings lay typically 10% from the measured ones, but small ones can be far off, and in four salts with nearly degenerate d orbitals Fe's Mössbauer splittings were mostly 1.6 to 3 times too large."}, "notes": ["The gradients are for atoms at rest. Vzz is the tensor's principal value of largest size. A coupling is the size of eQVzz/h, for the isotope's tabulated quadrupole moment Q (Stone, IAEA, INDC(NDS)-0833, 2021). A site's number counts its element's sites in the structure's order.", "Spin–orbit coupling is left out, which can move the gradients at and beside I. In our tests it moved some heavy elements' by next to nothing, and Bi's in Bi₂Se₃ by over half.", "The gradients are those of the magnetic state, whose order, uneven filling of the orbitals or slight distortion can give a site a gradient or an asymmetry that the structure's symmetry forbids. Where it makes a site's atoms differ, the largest is given. An NQR line leaves out the hyperfine field of that order, which would split it.", "The remaining notes are on the crystal's structure and ground state.", "In our tests on five chlorides and bromides, the gap in r²SCAN with a U was up to 1.5 eV too narrow.", "With spin–orbit coupling a gap in r²SCAN+U+rVV10 is usually too narrow, so it needn't be nearer the real one than the gap without.", "r²SCAN+U+rVV10 can choose the wrong magnetic order, or give one to a crystal that really has none.", "With a U, an order of the d orbitals can distort a crystal far more than it really does."], "caution": "Some of these results are doubtful; see the notes after them.", "values": {"sites": {"Rb": {"Vzz_1e21_V_per_m2": -2.1, "asymmetry": 0.09, "isotope": "87Rb", "quadrupole_coupling_size_MHz": 6.79, "highest_NQR_line_MHz": 3.4}, "Mg": {"Vzz_1e21_V_per_m2": 0.186, "asymmetry": 0.15, "isotope": "25Mg", "quadrupole_coupling_size_MHz": 0.894, "highest_NQR_line_MHz": 0.267}, "V": {"Vzz_1e21_V_per_m2": -6.4, "asymmetry": 0.81, "isotope": "51V", "quadrupole_coupling_size_MHz": 8.05, "highest_NQR_line_MHz": 1.6}, "I1": {"Vzz_1e21_V_per_m2": 28.4, "asymmetry": 0.89, "Vzz_axis": "towards a neighbouring V", "isotope": "127I", "quadrupole_coupling_size_MHz": 473, "highest_NQR_line_MHz": 127}, "I2": {"Vzz_1e21_V_per_m2": 25.4, "asymmetry": 0.68, "Vzz_axis": "towards a neighbouring V", "isotope": "127I", "quadrupole_coupling_size_MHz": 422, "highest_NQR_line_MHz": 118}, "I3": {"Vzz_1e21_V_per_m2": 25.1, "asymmetry": 0.97, "isotope": "127I", "quadrupole_coupling_size_MHz": 418, "highest_NQR_line_MHz": 111}}}, "structure": {"cell": {"a": 7.356, "b": 12.712, "c": 7.927, "beta": 90.54}, "sites": [["Rb", "2a", 0, 0, 0], ["Mg", "2b", 0, 0.3322, 0.5], ["V", "2b", 0, 0.6685, 0.5], ["I", "4c", 0.1278, 0.5051, 0.7069], ["I", "4c", 0.1759, 0.8118, 0.7059], ["I", "4c", 0.1924, 0.1803, 0.7055]], "relaxed_in": "r²SCAN+U+rVV10 (U = 1 eV on V)", "starting_structure": "a calculated one from the Alexandria database"}, "ground_state": {"method": "r²SCAN+U+rVV10", "program": "dft", "energy_above_hull_meV_per_atom": 56, "magnetic_order": "ferromagnetic", "kind_of_order_is_decided_in_this_method": false}, "notes_on_the_results": {"notes": ["By Löwdin's projections, I1's p orbital along the axis of Vzz holds 1.70 electrons, and the two across it 1.91 each on average; I2's p orbital along the axis of Vzz holds 1.70 electrons, and the two across it 1.90 each on average; I3's p orbital along the axis of Vzz holds 1.72 electrons, and the two across it 1.91 each on average. These counts move charge from anions to cations, so they compare only between sites with like neighbours, and to about 0.03 electron. In our tests such counts followed large changes of a gradient, but not always those of about 10%.", "Where the asymmetry is near 1, Vzz's sign and axis say little.", "The remaining notes are on the crystal's structure and ground state.", "The crystal's relaxation began in space group P312 with 9 atoms in the primitive cell, and didn't keep that symmetry.", "The magnetic order is undecided, since the lowest states are too close to rank with confidence. The spins lie 7.3 Å or more apart and hardly couple, so they would be paramagnetic at all but the lowest temperatures.", "The electrons with a U may settle in several states, and this is the lowest that a search found in this cell."]}, "run_times": {"this_property": ["r²SCAN+U+rVV10 single point with electric field gradients (9 atoms, 108 k-points, spin-polarised): 78 s on 16 vCPUs (Intel Xeon).", "r²SCAN+U+rVV10 single point (9 atoms, 108 k-points, spin-polarised): 1.9 min on 16 vCPUs (Intel Xeon).", "Together these used 51 vCPU-minutes."]}}